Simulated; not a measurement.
{"formula": "LaYAl3", "space_group": "Cmcm", "property": "plasma frequency and Fermi velocity", "method": {"name": "r²SCAN", "program": "The DFT code and BoltzTraP2 26.3.1", "known_error": "In our tests on 28 metals, its plasma frequencies missed the measured ones by 13% in the median and were mostly too high, most of all in the magnets Fe and FeSn, at 1.7 and 2.6 times the measured."}, "notes": ["BoltzTraP2 interpolated the bands from 160 irreducible k-points. The sums over the Fermi surface are at 300 K, without spin–orbit coupling. The plasma frequency is Drude's, unscreened. All electrons are taken to have one mean free path λ, which isn't calculated. Correlations that make electrons heavier are left out."], "values": {"plasma_frequency_eV": 2.5, "rms_fermi_velocity_1e5_m_per_s": 3.49, "resistivity_times_mean_free_path_1e-16_ohm_m2": 29.3, "lowest_plasma_frequency_eV": 1.76, "highest_plasma_frequency_eV": 3.15, "resistivity_times_mean_free_path_along_best_axis_1e-16_ohm_m2": 19.4, "resistivity_times_mean_free_path_along_worst_axis_1e-16_ohm_m2": 58.2}, "structure": {"cell": {"a": 4.441, "b": 26.592, "c": 4.356}, "sites": [["La", "4c", 0, 0.0748, 0.25], ["Y", "4c", 0, 0.7956, 0.25], ["Al", "4c", 0, 0.3783, 0.25], ["Al", "4c", 0, 0.4755, 0.25], ["Al", "4c", 0, 0.6765, 0.25]], "relaxed_in": "r²SCAN", "starting_structure": "a calculated one from the Alexandria database"}, "ground_state": {"method": "r²SCAN", "program": "dft", "energy_above_hull_meV_per_atom": 48, "magnetic_order": "none"}, "notes_on_the_results": {"notes": ["The plasma frequency is 3.15 eV along c, 2.39 along a and 1.76 along b, with a root mean square of 2.50. On their own k-mesh, these sums have 0.50 states per eV and atom at the Fermi level.", "The resistivity times λ is 19.4 × 10⁻¹⁶ Ω m² along c, 29.9 along a and 58.2 along b, with a harmonic mean of 29.3."]}, "run_times": {"this_property": ["r²SCAN single point with band energies, 3 runs (10 atoms, 243 k-points): from 9 s (bands at 70 k-points) to 13 s (bands at 320 k-points) on 16 vCPUs (AMD EPYC), summing to 31 s.", "BoltzTraP2, band interpolation and Boltzmann transport, 2 runs (10 atoms, 9 bands): 2 s (70 irreducible k-points) and 3 s (160 irreducible k-points) on 4 vCPUs (AMD EPYC).", "Together these used 8.6 vCPU-minutes."]}}